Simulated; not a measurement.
{"formula": "ZnBeSe2", "space_group": "I-42d", "property": "point defect", "of": {"defect": "Al on Zn's site"}, "method": {"name": "HSE06 supercell at one k-point, with the atoms held where r²SCAN left them after a search in PBEsol, and corrected for its size", "program": "VASP 6.6.1, with our DFT code for the band gap and the permittivities, and pydefect 0.10.1 for the correction", "known_error": "Twenty donors' levels were 0.13 eV from measured ones on average, but the eight deeper than 0.1 eV were 0.3 off and the worst 1.2."}, "notes": ["Charges from +1 to −1 were calculated, in a supercell of 48 atoms whose images lie 10.1 Å apart. There, at one mean-value k-point, away from Γ, VASP relaxed twelve defect structures with PBEsol, and then, with r²SCAN, the best at each charge that the defect held. A relaxation stops, often at its first step in the second functional, once it is predicted to gain under 4 meV more in the first or 8 meV in the second, and that gain is counted. One that runs out of steps may have up to 50 meV left. The size correction (after Kumagai and Oba) uses a static permittivity of 8.6 to 8.7 by axis.", "Only the nearest neighbours are listed, so longer bonds may be left out.", "The remaining notes are on the crystal's structure and ground state.", "The gap in r²SCAN is typically 20 to 30% too narrow, by our tests."], "caution": "Some of these results are doubtful; see the notes after them.", "structure": {"cell": {"a": 5.434, "c": 10.711}, "sites": [["Zn", "4a", 0, 0, 0], ["Be", "4b", 0, 0, 0.5], ["Se", "8d", 0.2815, 0.25, 0.125]], "relaxed_in": "r²SCAN", "starting_structure": "a calculated one, made by putting other elements into a structure from the Materials Project or the Crystallography Open Database and relaxing it with the learned potential PET-OMat"}, "values": {"host_band_gap_eV": 3.61, "stable_charges": null, "transition_levels": [{"charges": "+1/-1", "above_valence_band_eV": null, "below_conduction_band_eV": null}]}, "ground_state": {"method": "r²SCAN", "program": "our DFT code", "energy_above_hull_meV_per_atom": 10, "magnetic_order": "none"}, "notes_on_the_results": {"notes": ["VASP then ran HSE06 on four of the defect's structures and on the perfect cell, with the atoms held. Those are the states that were stable in r²SCAN or might become so, and the hybrid hasn't tested any other charge. The valence-band top is the perfect cell's highest level, moved by r²SCAN's step from its k-point to the true top, and the gap of 3.6 eV is HSE06's by our DFT code.", "As the Fermi level rises through the gap, the defect's charge seems to go from +1 to −1. (+1/−1) isn't settled: at a charge of 0, the study in r²SCAN, with self-interaction taken out, traps its electron, and the hybrid binds it less than that study does, and by under 0.6 eV if at all, on a structure from that study. Whatever that state's energy, the charges +1 and −1 cross 3.21 eV above the valence-band top and 0.40 eV below the conduction-band bottom, so the donor level is at least that deep. The charge of −1 may not be stable at all, since the state at a charge of 0 may lie lower.", "Counting from the valence-band top, the study from r²SCAN's energies, in the same gap, has (+1/0) at 3.13 eV; (0/−1) at 3.16 eV. That study's energy at a charge of 0 isn't plain r²SCAN's, whose self-interaction tends to spread a carrier. The trapped electron's energy is taken from its orbital, as calculated in the same structure without that carrier. Not all of that study's levels are settled.", "At a charge of +1, it has 4 Se at 2.40 Å, where Zn had 4 Se at 2.45 Å. At a charge of −1, it has 1 Zn at 2.40 Å and 4 Se at 2.46 to 2.66 Å, where Zn had 4 Se at 2.45 Å, and lies 0.5 Å off the site, and one Zn atom has moved 1.2 Å towards the defect's site.", "With self-interaction taken out, the study in r²SCAN traps an electron 0.48 eV from the conduction-band bottom, at a charge of 0. Methods can differ by half an eV or more on such a carrier, even on one structure.", "These further numbers aren't settled. A state at a charge of 0 isn't counted, since a carrier is bound less than in r²SCAN with its self-interaction taken out. If it is counted, then by HSE06's own states, at +1, 0 and −1, the metastable (+1/0) lies 0.26 eV below the conduction-band bottom.", "HSE06 often makes so wide a gap too narrow, by a few tenths of an eV or, in the widest, by over 2 eV, so levels may lie further from one edge or both than is given, and one just inside the true gap may be missed."]}, "run_times": {"this_property": ["Our DFT code, r²SCAN single point (8 atoms, 75 k-points): 7 s on 4 vCPUs (AMD EPYC).", "Our DFT code, HSE06 single point with band energies (8 atoms, 32 k-points, bands at 1 k-point): 26 s on 16 vCPUs (AMD EPYC).", "Our DFT code, r²SCAN single point with band energies (8 atoms, 147 k-points, bands at 4 k-points): 8 s on 4 vCPUs (AMD EPYC).", "Our DFT code, r²SCAN DFPT Γ-point phonons, permittivity and Born charges with their ground state (8 atoms, 75 k-points, further k-points of its own for the field's response): 17 s on 16 vCPUs (AMD EPYC).", "pydefect, finite-size charge corrections, 19 runs: 2 to 3 s each on 4 vCPUs, summing to 43 s.", "Its runs, timed or not, include those on the perfect crystal, and the semilocal search for the defect's structures."]}}